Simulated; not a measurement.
{"formula": "Sc2RhAg", "space_group": "P4/mmm", "property": "plasma frequency and Fermi velocity", "method": {"name": "r²SCAN", "program": "The DFT code and BoltzTraP2 26.3.1", "known_error": "In our tests on 28 metals, its plasma frequencies missed the measured ones by 13% in the median and were mostly too high, most of all in the magnets Fe and FeSn, at 1.7 and 2.6 times the measured."}, "notes": ["BoltzTraP2 interpolated the bands from 605 irreducible k-points. The sums over the Fermi surface are at 300 K, without spin–orbit coupling. The plasma frequency is Drude's, unscreened. All electrons are taken to have one mean free path λ, which isn't calculated. Correlations that make electrons heavier are left out."], "caution": "The crystal's structure or ground state is in some doubt; see the notes after the results.", "structure": {"cell": {"a": 3.242, "c": 6.939}, "sites": [["Sc", "2g", 0, 0, 0.2299], ["Rh", "1c", 0.5, 0.5, 0], ["Ag", "1d", 0.5, 0.5, 0.5]], "relaxed_in": "r²SCAN", "starting_structure": "a calculated one from the Alexandria database"}, "values": {"plasma_frequency_eV": 5.45, "rms_fermi_velocity_1e5_m_per_s": 5.49, "resistivity_times_mean_free_path_1e-16_ohm_m2": 9.65, "lowest_plasma_frequency_eV": 5.18, "highest_plasma_frequency_eV": 5.95, "resistivity_times_mean_free_path_along_best_axis_1e-16_ohm_m2": 8.58, "resistivity_times_mean_free_path_along_worst_axis_1e-16_ohm_m2": 10.3}, "ground_state": {"method": "r²SCAN", "program": "dft", "energy_above_hull_meV_per_atom": 12, "magnetic_order": "none"}, "notes_on_the_results": {"notes": ["The plasma frequency is 5.18 eV in the ab plane and 5.95 along c, with a root mean square of 5.45. On their own k-mesh, these sums have 0.69 states per eV and atom at the Fermi level.", "The resistivity times λ is 10.3 × 10⁻¹⁶ Ω m² in the ab plane and 8.58 along c, with a harmonic mean of 9.65.", "The remaining notes are on the crystal's structure and ground state.", "The crystal's relaxation began in space group Pmmm with 4 atoms in the primitive cell, and ended within 0.03 Å of the higher symmetry of space group P4/mmm.", "Learned potentials relaxed some other structures of this formula and put them higher, and DFT didn't calculate them, so one may still be lower."]}, "run_times": {"this_property": ["r²SCAN single point with band energies, 5 runs (4 atoms, 576 k-points): from 10 s (bands at 105 k-points) to 15 s (bands at 605 k-points) on 4 vCPUs (AMD EPYC), summing to 67 s.", "BoltzTraP2, band interpolation and Boltzmann transport, 3 runs (4 atoms, 4 bands): from 13 s (252 irreducible k-points) to 18 s (605 irreducible k-points) on 4 vCPUs (AMD EPYC), summing to 49 s.", "Together these used 7.7 vCPU-minutes."]}}